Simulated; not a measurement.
{"formula": "K2LaCeTe4", "space_group": "P2/m", "property": "Bader charges", "method": {"name": "r²SCAN+rVV10, with Bader's analysis of the density", "program": "our DFT code", "known_error": "In our tests on over 100 crystals, our DFT code's and VASP's mean charges of an element differed by 0.01 e in the median, and by about 0.3 e at most, in perchlorates, where our DFT code's match a calculation with all the electrons."}, "notes": ["A Bader charge is not an oxidation state: in a salt it's usually smaller, and in an alloy it also counts how the atoms share the space.", "Our own script averages the atoms' charges, and gives any maximum of the density on a bond between two like atoms of a non-metal or metalloid to those atoms.", "The values leave out spin–orbit coupling.", "The remaining notes are on the crystal's structure and ground state.", "r²SCAN leaves the 4f electron of trivalent Ce at the Fermi level, which can make an insulator a metal. A partly filled 4f shell has several states in r²SCAN, and a calculation can end in one that is up to 0.1 eV per atom above the lowest.", "r²SCAN+rVV10 can choose the wrong magnetic order, or give one to a crystal that really has none."], "caution": "The crystal's structure or ground state is in some doubt; see the notes after the results.", "structure": {"cell": {"a": 8.081, "b": 4.666, "c": 8.51, "beta": 108.45}, "sites": [["K", "1a", 0, 0, 0], ["K", "1e", 0.5, 0.5, 0], ["La", "1f", 0, 0.5, 0.5], ["Ce", "1g", 0.5, 0, 0.5], ["Te", "2m", 0.2421, 0, 0.7202], ["Te", "2n", 0.2624, 0.5, 0.281]], "relaxed_in": "r²SCAN+rVV10", "starting_structure": "a calculated one from the Alexandria database"}, "values": {"mean_charges_e": {"K": 0.8, "La": 1.76, "Ce": 1.72, "Te": -1.27}, "mean_basin_volumes_Å3": {"K": 22.6, "La": 23.8, "Ce": 23.1, "Te": 53.1}}, "ground_state": {"method": "r²SCAN+rVV10", "program": "our DFT code", "energy_above_hull_meV_per_atom": 0, "magnetic_order": "antiferromagnetic"}, "notes_on_the_results": {"notes": ["The remaining notes are on the crystal's structure and ground state.", "Beside the open 4f shell of trivalent Ce, the gap in r²SCAN+rVV10 usually opens at the 4f levels, and one of this size was typically a third of HSE06's in our tests."]}, "run_times": {"this_property": ["Our DFT code, r²SCAN+rVV10 single point with Bader charges (16 atoms, 64 k-points, spin-polarised): 2.8 min on 16 vCPUs (Intel Xeon)."]}}